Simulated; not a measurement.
{"formula": "NiCuSb4", "space_group": "P2_1/c", "property": "electric field gradients and quadrupole couplings", "method": {"name": "r²SCAN", "program": "our DFT code", "known_error": "In our tests on 74 crystals, 83 quadrupole couplings of various elements lay typically 10% from the measured ones, and within 25% four times in five, though small ones can be far off."}, "notes": ["The gradients are for atoms at rest. Vzz is the tensor's principal value of largest size. A coupling is the size of eQVzz/h, for the isotope's tabulated quadrupole moment Q (Stone, IAEA, INDC(NDS)-0833, 2021). A site's number counts its element's sites in the structure's order.", "Spin–orbit coupling is left out, which can move the gradients at and beside Sb. In our tests it moved some heavy elements' by next to nothing, and Bi's in Bi₂Se₃ by over half.", "The gradient at Ni is less sure than the known error says. In our repeats of gradients over 0.3 × 10²¹ V/m² that passed our other checks, our DFT code's and VASP's sizes differed by over a quarter at 17 of 48 sites of Ni and 12 of 44 of Ir, against 4% of all others."], "caution": "Some of these results are doubtful; see the notes after them.", "values": {"sites": {"Ni": {"Vzz_1e21_V_per_m2": -2.25, "asymmetry": 0.12, "isotope": "61Ni", "quadrupole_coupling_size_MHz": 8.83, "highest_NQR_line_MHz": 4.43}, "Cu": {"Vzz_1e21_V_per_m2": -1.07, "asymmetry": 0.03, "Vzz_axis": "at 58° to its shortest bond (to Sb)", "isotope": "63Cu", "quadrupole_coupling_size_MHz": 5.7, "highest_NQR_line_MHz": 2.85}, "Sb1": {"Vzz_1e21_V_per_m2": -7.38, "asymmetry": 0.67, "isotope": "121Sb", "quadrupole_coupling_size_MHz": 96.9, "highest_NQR_line_MHz": 27.1}, "Sb2": {"Vzz_1e21_V_per_m2": -7.91, "asymmetry": 0.48, "isotope": "121Sb", "quadrupole_coupling_size_MHz": 104, "highest_NQR_line_MHz": 29.9}}}, "structure": {"cell": {"a": 6.363, "b": 6.35, "c": 6.353, "beta": 90.42}, "sites": [["Ni", "2a", 0, 0, 0], ["Cu", "2d", 0.5, 0, 0.5], ["Sb", "4e", 0.1225, 0.134, 0.6362], ["Sb", "4e", 0.3619, 0.627, 0.6245]], "relaxed_in": "r²SCAN", "starting_structure": "a calculated one from the Alexandria database"}, "ground_state": {"method": "r²SCAN", "program": "our DFT code", "energy_above_hull_meV_per_atom": 70, "magnetic_order": "none"}, "notes_on_the_results": {"notes": ["At Cu, a coarser mesh of k-points changes the gradient by 16%.", "Among the atoms of Cu, Vzz lies along 2 different directions.", "By Löwdin's projections, Cu's d orbitals hold 9.66 electrons, and dxy + dx²−y² − (dxz + dyz)/2 − dz² is −0.03, with z along the axis of Vzz. These counts move charge from anions to cations, so they compare only between sites with like neighbours, and to about 0.03 electron. A positive imbalance makes Vzz more positive, but uneven p orbitals, which aren't counted, often outweigh it.", "At Ni, Sb1 and Sb2, a coarser mesh of k-points may change the gradient by up to a quarter, or by 0.04 × 10²¹ V/m² where it is small."]}, "run_times": {"this_property": ["Our DFT code, r²SCAN single point with electric field gradients, 2 runs (12 atoms): 21 s (360 k-points) and 45 s (686 k-points) on 16 vCPUs (Intel Xeon).", "Our DFT code, r²SCAN single point (12 atoms, 360 k-points): 19 s on 16 vCPUs (AMD EPYC).", "Together these used 23 vCPU-minutes."]}}